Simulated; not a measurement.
{"formula": "Ba8Rh3Se", "space_group": "R-3m", "property": "electric field gradients and quadrupole couplings", "method": {"name": "r²SCAN+rVV10", "program": "dft", "known_error": "In our tests on 74 crystals, none a known magnet or with a U, 83 quadrupole couplings lay typically 10% from the measured ones, but small ones can be far off, and in four salts with nearly degenerate d orbitals Fe's Mössbauer splittings were mostly 1.6 to 3 times too large."}, "notes": ["The gradients are for atoms at rest. Vzz is the tensor's principal value of largest size. A coupling is the size of eQVzz/h, for the isotope's tabulated quadrupole moment Q (Stone, IAEA, INDC(NDS)-0833, 2021). A site's number counts its element's sites in the structure's order.", "The gradients are those of the magnetic state, whose order, uneven filling of the orbitals or slight distortion can give a site a gradient or an asymmetry that the structure's symmetry forbids. Where it makes a site's atoms differ, the largest is given. An NQR line leaves out the hyperfine field of that order, which would split it.", "The remaining notes are on the crystal's structure and ground state.", "r²SCAN+rVV10 can give a metal moments that are too large, or that the real one lacks, and can choose the wrong order."], "caution": "Some of these results are doubtful; see the notes after them.", "values": {"sites": {"Ba1": {"Vzz_1e21_V_per_m2": 4.84, "asymmetry": 0.0, "Vzz_axis": "along c", "isotope": "137Ba", "quadrupole_coupling_size_MHz": 27.6, "highest_NQR_line_MHz": 13.8}, "Ba2": {"Vzz_1e21_V_per_m2": -6.54, "asymmetry": 0.78, "Vzz_axis": "towards a neighbouring Se", "isotope": "137Ba", "quadrupole_coupling_size_MHz": 37.3, "highest_NQR_line_MHz": 20.5}, "Rh": {"Vzz_1e21_V_per_m2": -5.09, "asymmetry": 0.64}, "Se": {"Vzz_1e21_V_per_m2": 3.7, "asymmetry": 0.0}}}, "structure": {"cell": {"a": 9.137, "c": 21.667}, "sites": [["Ba", "6c", 0, 0, 0.2453], ["Ba", "18h", 0.1579, 0.8421, 0.093], ["Rh", "9d", 0.5, 0, 0.5], ["Se", "3b", 0, 0, 0.5]], "relaxed_in": "r²SCAN+rVV10", "starting_structure": "a calculated one from the Alexandria database"}, "ground_state": {"method": "r²SCAN+rVV10", "program": "dft", "energy_above_hull_meV_per_atom": 50, "magnetic_order": "ferromagnetic", "kind_of_order_is_decided_in_this_method": false}, "notes_on_the_results": {"notes": ["At Rh and Se, a coarser mesh of k-points may change the gradient by up to a quarter, or by 0.04 × 10²¹ V/m² where it is small.", "The remaining notes are on the crystal's structure and ground state.", "The magnetic order is undecided, since a rougher run with opposed spins, which are slight within the atomic spheres, ended near or below parallel spins and wasn't followed up."]}, "run_times": {"this_property": ["r²SCAN+rVV10 single point with electric field gradients, 2 runs (12 atoms, spin-polarised): 46 s (6×6×6 k-mesh) and 80 s (7×7×7 k-mesh) on 16 vCPUs (AMD EPYC)."]}}